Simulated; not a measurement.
{"formula": "K2NaInCl6", "space_group": "P2_1/c", "property": "Bader charges", "method": {"name": "r²SCAN+rVV10, with Bader's analysis of the density", "program": "our DFT code", "known_error": "In our tests on over 100 crystals, our DFT code's and VASP's mean charges of an element differed by 0.01 e in the median, and by about 0.3 e at most, in perchlorates, where our DFT code's match a calculation with all the electrons."}, "notes": ["A Bader charge is not an oxidation state: in a salt it's usually smaller, and in an alloy it also counts how the atoms share the space.", "Our own script averages the atoms' charges, and gives any maximum of the density on a bond between two like atoms of a non-metal or metalloid to those atoms.", "The remaining notes are on the crystal's structure and ground state.", "The gap of a halide in r²SCAN+rVV10 is typically 25 to 35% too narrow, by our tests."], "caution": "The crystal's structure or ground state is in some doubt; see the notes after the results.", "values": {"mean_charges_e": {"K": 0.87, "Na": 0.88, "In": 1.76, "Cl": -0.73}, "mean_basin_volumes_Å3": {"K": 21.1, "Na": 8.9, "In": 13.4, "Cl": 32.9}}, "structure": {"cell": {"a": 7.017, "b": 7.377, "c": 12.298, "beta": 124.53}, "sites": [["K", "4e", 0.2266, 0.0739, 0.7508], ["Na", "2a", 0, 0, 0], ["In", "2d", 0.5, 0, 0.5], ["Cl", "4e", 0.1596, 0.1864, 0.4545], ["Cl", "4e", 0.2725, 0.7104, 0.4551], ["Cl", "4e", 0.3512, 0.0173, 0.26]], "relaxed_in": "r²SCAN+rVV10", "starting_structure": "a calculated one from the Alexandria database"}, "ground_state": {"method": "r²SCAN+rVV10", "program": "our DFT code", "energy_above_hull_meV_per_atom": 0, "magnetic_order": "none"}, "notes_on_the_results": {"notes": ["The remaining notes are on the crystal's structure and ground state.", "Learned potentials relaxed some other structures of this formula and put them higher, and DFT didn't calculate them, so one may still be lower."]}, "run_times": {"this_property": ["Our DFT code, r²SCAN+rVV10 single point with Bader charges (20 atoms, 72 k-points): 11 s on 16 vCPUs (AMD EPYC)."]}}